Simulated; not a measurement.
{"formula": "Sr2La2MgTi3O12", "space_group": "P1", "property": "large polarons", "method": {"name": "r²SCAN, by Fröhlich's model and Feynman's solution of it, from the band masses, the Born charges and the vibrations at Γ", "program": "dft", "known_error": "In our tests on six simple semiconductors and halides, the electrons' coupling lay within 20% of the value that follows from measurements in five (listed by Devreese, arXiv:cond-mat/0004497) and was half of it in CuCl (whose measured phonon we took from memory), and holes, edges of d or f bands and compounds of Pb, Bi or Po weren't tested."}, "notes": ["Masses are in electron masses, at the polar phonons' energy from each band edge, and α is the Fröhlich coupling. The model leaves out short-range forces, which can trap a carrier whatever its α.", "The remaining notes are on the crystal's structure and ground state.", "The gap in r²SCAN is typically 20 to 30% too narrow, by our tests."], "values": {"electron_frohlich_coupling": 3.08, "electron_polaron_binding_meV": 239, "electron_polaron_mass_m_e": 3.0, "hole_frohlich_coupling": null, "hole_polaron_binding_meV": null, "hole_polaron_mass_m_e": null, "mean_longitudinal_polar_phonon_meV": 75}, "structure": {"cell": {"a": 5.549, "b": 5.56, "c": 7.825, "alpha": 89.96, "beta": 89.98, "gamma": 90}, "sites": [["Sr", "1a", 0, 0, 0], ["Sr", "1a", 0.4732, 0.4988, 0.4889], ["La", "1a", 0.5013, 0.4953, 0.007], ["La", "1a", 0.9615, 0.988, 0.4812], ["Mg", "1a", 0.4858, 0.9971, 0.2435], ["Ti", "1a", 0.4775, 0.9972, 0.7426], ["Ti", "1a", 0.9812, 0.4954, 0.7452], ["Ti", "1a", 0.9892, 0.4964, 0.2441], ["O", "1a", 0.2049, 0.7661, 0.2789], ["O", "1a", 0.217, 0.7706, 0.7076], ["O", "1a", 0.2588, 0.2819, 0.2138], ["O", "1a", 0.2625, 0.2714, 0.7755], ["O", "1a", 0.4832, 0.9278, 0.9831], ["O", "1a", 0.5094, 0.0486, 0.5049], ["O", "1a", 0.7313, 0.7333, 0.7146], ["O", "1a", 0.7273, 0.7217, 0.2697], ["O", "1a", 0.7557, 0.2409, 0.7787], ["O", "1a", 0.7638, 0.2391, 0.2147], ["O", "1a", 0.9906, 0.5508, 0.9903], ["O", "1a", 0.9925, 0.4306, 0.4983]], "relaxed_in": "r²SCAN", "starting_structure": "a calculated one from the Materials Project"}, "ground_state": {"method": "r²SCAN", "program": "dft", "energy_above_hull_meV_per_atom": 16, "magnetic_order": "none"}, "notes_on_the_results": {"notes": ["ε∞ is 5.11 and ε₀ is 111, and 1/ε∞ − 1/ε₀, as a mean over directions, is 0.187. The longitudinal polar modes that screen most lie between 55 and 90 meV.", "Electrons: the conductivity mass is 1.1, and α uses ⟨√m⟩² = 1.4. Summed over the polar modes, α is 3.08, and with a mean phonon of 74 meV the length √(ħ/2mω) is 5.9 Å. That is only a few atomic spacings, so the model's values are rough, and the carrier may well trap itself and hop. The polaron is bound by 239 meV, and its mass is 3.0. With the band's anisotropy, the coupling is taken to add to the polaron's mass as α = 4.24 would in a round band. By direction and band, the masses run from about 0.60 to 21 or more, so one mass stands for them only roughly.", "Holes: the conductivity mass is 2.7, and α uses ⟨√m⟩² = 3.6. Summed over the polar modes, α is 4.83, and with a mean phonon of 74 meV the length √(ħ/2mω) is 3.8 Å. The polaron is bound by 387 meV, and its mass is 19. With the band's anisotropy, the coupling is taken to add to the polaron's mass as α = 6.04 would in a round band. By direction and band, the masses run from about 1.4 to 25 or more, so one mass stands for them only roughly. The polaron's mass is unsure, since at so strong a coupling it rises steeply with any error in α, and the carrier may trap itself. None of these numbers for the holes counts as a value, since in r²SCAN another valley, or a flat stretch of the band, lies within 0.05 eV of their edge, and the model leaves that out."]}, "run_times": {"this_property": ["r²SCAN DFPT Γ-point phonons, permittivity and Born charges with their ground state (20 atoms, 64 k-points, further k-points of its own for the field's response): 3.8 min on 16 vCPUs (Intel Xeon).", "r²SCAN DFPT Γ-point phonons with their ground state (20 atoms, 240 k-points): 24 min on 16 vCPUs (Intel Xeon).", "r²SCAN single point with band energies (20 atoms, 36 k-points, bands at 189 k-points): 36 s on 16 vCPUs (Intel Xeon).", "r²SCAN single point with band energies, 5 runs (20 atoms, 36 k-points): from 18 s (bands at 8 k-points) to 28 s (bands at 17 k-points) on 4 vCPUs (Intel Xeon), summing to 1.9 min.", "Together these used 7.7 vCPU-hours."]}}